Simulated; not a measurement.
{"formula": "CrMnCoGa", "space_group": "Imm2", "property": "relaxed structure and formation energy", "method": {"name": "r²SCAN", "program": "dft", "known_error": "On magnetic metals in our tests, it missed measured formation enthalpies by 0.08 eV per atom and volumes by 2% on average. Its competing phases and elements may have used any of our builds. Put on one zero, their energies agreed within 0.13 meV per atom in nine of ten, but about one magnetic run in fifty ended in another state."}, "notes": ["A learned potential took the relaxation's first steps, and DFT finished it. No distortion of lower symmetry was looked for, except any that an order of spins or orbitals brings, so the crystal may be unstable against one.", "The hull is built from a list of measured and predicted phases of these elements, in the same method. Most of those were relaxed by a learned potential and then loosely by DFT, which in a few left the potential's cell as it was.", "In our tests the cohesive energies of 22 transition metals missed by 0.4 eV per atom on average, and a compound carries its elements' errors in proportion.", "The states at the Fermi level are averaged over about 0.1 eV.", "Our list of phases has no other structure of this formula, so none was compared.", "r²SCAN puts the magnetic metals Cr, Fe and Co too low in energy beside many of their compounds, so one that has been made can seem unstable, most of all where that element is among its competing phases. In our tests, the formation energies of CoSb, Co₂P, Zr₂Co, HfCo₂, FeGe, FeSi and Cr₃Si lay about 0.1 to 0.2 eV per atom above measured ones, but those of Pt's alloys with Cr or Fe (CrPt₃, FePt, FePt₃ and Fe₃Pt) lay about as far below.", "r²SCAN can give a metal moments that are too large, or that the real one lacks, and can choose the wrong order."], "caution": "Some of these results are doubtful; see the notes after them.", "structure": {"cell": {"a": 3.039, "b": 4.168, "c": 8.126}, "sites": [["Cr", "2a", 0, 0, 0], ["Mn", "2b", 0, 0.5, 0.2514], ["Co", "2b", 0, 0.5, 0.7489], ["Ga", "2a", 0, 0, 0.4911]], "relaxed_in": "r²SCAN", "before_relaxation": {"source": "a calculated one from the Open Quantum Materials Database", "space_group": "F-43m", "cell": {"a": 5.735}, "sites": [["Cr", "4a", 0, 0, 0], ["Mn", "4c", 0.25, 0.25, 0.25], ["Co", "4d", 0.75, 0.75, 0.75], ["Ga", "4b", 0.5, 0.5, 0.5]]}}, "values": {"formation_energy_eV_per_atom": -0.128, "energy_above_hull_meV_per_atom": 64, "cohesive_energy_eV_per_atom": 3.7, "band_gap_eV": 0.0, "states_at_fermi_level_per_eV_per_atom": 0.48, "unenhanced_sommerfeld_coefficient_mJ_per_K2_per_mol_of_atoms": 1.13, "density_g_per_cm3": 7.6, "volume_Å3_per_atom": 12.86, "magnetic_order": "antiferromagnetic", "kind_of_order_is_decided_in_this_method": false, "net_moment_μB_per_formula_unit": 0.0, "dimensions_of_bonding": 3, "is_polar": true, "nearest_neighbours_Å": {"Co–Ga": 2.49, "Cr–Mn": 2.53}, "neighbours": {"Cr": "4 Mn (2 at 2.53 and 2 at 2.92 Å), 4 Co (2 at 2.53 and 2 at 2.92 Å), 4 Ga at 2.58 Å and 2 Cr at 3.04 Å", "Mn": "4 Cr (2 at 2.53 and 2 at 2.92 Å), 4 Co at 2.58 Å, 4 Ga (2 at 2.60 and 2 at 2.85 Å) and 2 Mn at 3.04 Å", "Co": "4 Ga (2 at 2.49 and 2 at 2.96 Å), 4 Cr (2 at 2.53 and 2 at 2.92 Å) and 4 Mn at 2.58 Å", "Ga": "4 Co (2 at 2.49 and 2 at 2.96 Å), 4 Cr at 2.58 Å and 4 Mn (2 at 2.60 and 2 at 2.85 Å)"}, "shortest_distances_of_other_pairs_Å": {"Co–Co": 3.04, "Ga–Ga": 3.04}, "lowest_mixture_of_other_formulas": [{"formula": "Mn2CoGa", "space_group": "Cmcm", "share_of_atoms": 0.375, "formation_energy_eV_per_atom": -0.277, "structure_is_from": "our own calculations"}, {"formula": "Cr4Ga", "space_group": "I4/m", "share_of_atoms": 0.312, "formation_energy_eV_per_atom": -0.062, "structure_is_from": "Alexandria"}, {"formula": "Mn2Co5Ga3", "space_group": "R-3m", "share_of_atoms": 0.312, "formation_energy_eV_per_atom": -0.221, "structure_is_by_analogy": true}], "energy_above_that_mixture_meV_per_atom": 64}, "notes_on_the_results": {"notes": ["The crystal's relaxation began in space group F-43m with 4 atoms in the primitive cell, and didn't keep that symmetry.", "The formation energy is relative to antiferromagnetic bcc Cr, antiferromagnetic δ-Mn (lower in r²SCAN than its usual form), ferromagnetic fcc Co (lower in r²SCAN than its usual form) and α-Ga.", "The magnetic order is undecided, since the order that was lowest in rougher runs has no final run on this structure.", "The pattern of the opposed spins is in doubt, since the order that was lowest in rougher runs seems to lack a change of structure by which the ground state gained."]}, "run_times": {"relaxation_and_ground_state": ["The learned potential PET-OMat, first guess at the structure, which DFT may not use (4 atoms): 7 s on 4 vCPUs (AMD EPYC).", "r²SCAN single point, 28 runs (spin-polarised): from 6 s (4 atoms, 1,024 k-points, light settings) to 39 s (8 atoms, 512 k-points, light settings) on 4 vCPUs, summing to 8.4 min.", "r²SCAN single point, 2 runs (8 atoms, 864 k-points, spin-polarised): 17 to 37 s each on 16 vCPUs (Intel Xeon).", "r²SCAN relaxation, 3 runs (4 atoms, 9×9×9 k-mesh, spin-polarised): from 8 s (2 steps) to 18 s (6 steps) on 4 vCPUs (Intel Xeon), summing to 41 s.", "r²SCAN relaxation, 7 runs (spin-polarised): from 12 s (4 atoms, 16×16×16 k-mesh, 4 steps) to 50 s (8 atoms, 392 k-points, 18 steps) on 16 vCPUs (Intel Xeon), summing to 2.8 min.", "r²SCAN single point with band energies (8 atoms, 864 k-points, bands at 336 k-points, spin-polarised): 19 s on 16 vCPUs (AMD EPYC).", "Together these used 1.7 vCPU-hours."]}}